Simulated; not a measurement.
{"formula": "Sc8GeAs3Se4", "space_group": "R-3m", "property": "relaxed structure and formation energy", "method": {"name": "r²SCAN", "program": "dft", "known_error": "On compounds other than oxides and halides in our tests, it missed measured formation enthalpies by 0.06 eV per atom and volumes by 1.6% on average. Its competing phases and elements may have used any of our builds. Put on one zero, their energies agreed within 0.13 meV per atom in nine of ten, but about one magnetic run in fifty ended in another state."}, "notes": ["A learned potential took the relaxation's first steps, and DFT finished it. No distortion of lower symmetry was looked for, except any that an order of spins or orbitals brings, so the crystal may be unstable against one.", "The hull is built from a list of measured and predicted phases of these elements, in the same method. Most of those were relaxed by a learned potential and then loosely by DFT, which in a few left the potential's cell as it was.", "In our tests the cohesive energies of 22 transition metals missed by 0.4 eV per atom on average, and a compound carries its elements' errors in proportion.", "The states at the Fermi level are averaged over about 0.1 eV.", "A label such as Sc1 counts that element's sites, in the structure's order.", "The formation energy is relative to hcp Sc (ferromagnetic in r²SCAN, unlike the real metal; the moments lower that metal by about 40 meV per Sc atom), diamond Ge, black As (not its usual form) and trigonal Se.", "Our list of phases has no other structure of this formula, so none was compared."], "structure": {"cell": {"a": 7.736, "c": 19.063}, "sites": [["Sc", "6c", 0, 0, 0.2548], ["Sc", "18h", 0.1653, 0.8347, 0.0786], ["Ge", "3a", 0, 0, 0], ["As", "9e", 0.5, 0, 0], ["Se", "3b", 0, 0, 0.5], ["Se", "9d", 0.5, 0, 0.5]], "relaxed_in": "r²SCAN", "before_relaxation": {"source": "a calculated one from the Alexandria database", "space_group": "R-3m", "cell": {"a": 7.757, "c": 19.122}, "sites": [["Sc", "6c", 0, 0, 0.2545], ["Sc", "18h", 0.1655, 0.8345, 0.079], ["Ge", "3a", 0, 0, 0], ["As", "9e", 0.5, 0, 0], ["Se", "3b", 0, 0, 0.5], ["Se", "9d", 0.5, 0, 0.5]]}}, "values": {"formation_energy_eV_per_atom": -1.689, "energy_above_hull_meV_per_atom": 1, "cohesive_energy_eV_per_atom": 5.12, "band_gap_eV": 0.0, "states_at_fermi_level_per_eV_per_atom": 0.37, "unenhanced_sommerfeld_coefficient_mJ_per_K2_per_mol_of_atoms": 0.87, "density_g_per_cm3": 4.9, "volume_Å3_per_atom": 20.59, "magnetic_order": "none", "dimensions_of_bonding": 3, "is_polar": false, "nearest_neighbours_Å": {"Sc–Ge": 2.67, "Sc–As": 2.69, "Sc–Se": 2.79}, "neighbours": {"Sc1": "3 As at 2.69 Å and 3 Se at 2.79 Å [ScAs₃Se₃ octahedron]", "Sc2": "1 Ge at 2.67 Å, 2 As at 2.70 Å and 3 Se (2 at 2.79 and 1 at 2.81 Å)", "Ge": "6 Sc at 2.67 Å [octahedron]", "As": "6 Sc (2 at 2.69 and 4 at 2.70 Å)", "Se1": "6 Sc at 2.81 Å", "Se2": "6 Sc at 2.79 Å"}, "shortest_distances_of_other_pairs_Å": {"Sc–Sc": 3.73}, "lowest_mixture_of_other_formulas": [{"formula": "Sc3As2Se", "space_group": "Immm", "share_of_atoms": 0.375, "formation_energy_eV_per_atom": -1.724, "structure_is_from": "OQMD"}, {"formula": "Sc3GeSe2", "space_group": "Immm", "share_of_atoms": 0.375, "formation_energy_eV_per_atom": -1.603, "structure_is_from": "OQMD"}, {"formula": "Sc2AsSe", "space_group": "P6_3/mmc", "share_of_atoms": 0.25, "formation_energy_eV_per_atom": -1.767, "structure_is_from": "Alexandria"}], "energy_above_that_mixture_meV_per_atom": 1}, "notes_on_the_results": {"notes": ["Through its 3 As and 3 Se, Sc1 shares edges with 12 Sc, and corners with 6 Sc (Sc–As/Se–Sc 180°). Through its 2 As and 3 Se, Sc2 shares edges with 8 Sc, and corners with 9 Sc (Sc–As/Se–Sc 87 to 180°). That count leaves out Ge.", "No lower state came from starting with parallel spins."]}, "run_times": {"relaxation_and_ground_state": ["The learned potential PET-MAD, first guess at the structure, which DFT may not use (16 atoms): 12 s on 4 vCPUs (AMD EPYC).", "r²SCAN single point, 2 runs (16 atoms): 14 s (3×3×3 k-mesh, spin-polarised) and 14 s (5×5×5 k-mesh, light settings) on 4 vCPUs (AMD EPYC).", "r²SCAN single point, 3 runs (16 atoms): from 6 s (5×5×5 k-mesh, spin-polarised, light settings) to 21 s (9×9×9 k-mesh) on 16 vCPUs (AMD EPYC), summing to 36 s.", "r²SCAN relaxation (16 atoms, 5×5×5 k-mesh, 5 steps): 13 s on 16 vCPUs (AMD EPYC).", "r²SCAN single point with band energies (16 atoms, 5×5×5 k-mesh, bands at 101 k-points): 17 s on 16 vCPUs (AMD EPYC).", "Together these used 20 vCPU-minutes."]}}